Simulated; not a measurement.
{"formula": "CoSnTa", "space_group": "I4/mcm", "property": "random alloy", "of": {"alloy": "Co(Sn1-xTax)2", "x": 0.5}, "method": {"name": "r²SCAN on a special quasirandom cell of 48 atoms, at 0 K and without the entropy of mixing", "program": "The DFT code, and icet 4.0 for the arrangement", "known_error": "We have no test on such alloys, and in our tests on eight alloys of two metals, the mixing energy missed the measured or fitted one by 17 meV per atom on average, and by 48 in Cu–Au."}, "notes": ["In our tests on metals, r²SCAN made strong magnets' moments 14% too large on average, and gave moments to many that have no magnetic order, which can also shift a mixing energy.", "r²SCAN puts the magnetic metals Cr, Fe and Co too low in energy beside many of their compounds, so one that has been made can seem unstable, most of all where that element is among its competing phases. In our tests, the formation energies of CoSb, Co₂P, Zr₂Co, HfCo₂, FeGe, FeSi and Cr₃Si lay about 0.1 to 0.2 eV per atom above measured ones, but those of Pt's alloys with Cr or Fe (CrPt₃, FePt, FePt₃ and Fe₃Pt) lay about as far below. r²SCAN puts grey tin, the reference for Sn, about 0.1 eV per atom too far below white tin, the metal (against the real difference in Mehl et al., arXiv:2010.07168). So a metal's formation energy can be about 0.1 eV too high for each Sn atom, as our fit to measured intermetallics also finds, with a wide scatter. That changes its energy above the hull only where elemental Sn is a competing phase."], "caution": "Some of these results are doubtful; see the notes after them.", "structure": {"cell": {"a": 6.173, "c": 5.164}, "sites": [["Co", "4a", 0, 0, 0.25], [{"Sn": 0.5, "Ta": 0.5}, "8h", 0.1657, 0.6657, 0]], "relaxed_in": "r²SCAN", "starting_structure": "one between the relaxed CoSn2 and Ta2Co, both begun in the structure of CoSn2, which is a measured one from the Crystallography Open Database"}, "values": {"mixing_energy_meV_per_atom": 61.8, "interaction_parameter_eV_per_shared_site": 0.371, "formation_energy_eV_per_atom": 0.028, "net_spin_moment_μB_per_atom": null, "mean_sizes_of_spin_moments_in_atomic_spheres_μB": {"Co": 0.44}, "density_g_per_cm3": 12.11, "volume_Å3_per_atom": 16.39, "volume_above_vegards_law_percent": -1.7}, "ground_state": {"method": "r²SCAN", "program": "dft", "energy_above_hull_meV_per_atom": 276}, "notes_on_the_results": {"notes": ["Those differ slightly, which adds to the error of any difference between the runs, and can by itself fail a check.", "Among measured and predicted phases the hull is of TaCoSn (F-43m), and lies 214 meV per atom below the end members in this structure, from which the mixing energy is taken.", "The mixing energy takes the end members on the cell's own k-points, and would be 61.9 meV per atom with them on their usual meshes. In our tests on small cells of metals, the k-points left errors of up to 4 meV per atom in the mixing energy.", "The cell's spins were started in the antiferromagnetic order that was found for CoSn2. No other start was tried, so a lower state may exist, and a real alloy's spins may be disordered. The mixing energy is taken from each end member's own lowest state, which for Ta2Co has no moments.", "Of its spins, 4 of the 10 on Co ended reversed.", "The structure is the supercell's average, in CoSn2's symmetry, and the atoms lie up to 0.26 Å from its sites. A learned potential took the relaxation's first steps, and DFT finished it.", "The formation energy is relative to ferromagnetic fcc Co (lower in r²SCAN than its usual form), grey Sn and bcc Ta.", "The crystal lies 276 meV per atom above another structure of this formula, one built by analogy with a form of NbCoSn, in space group F-43m. That structure has a formation energy of −0.248 eV per atom and 17.3 Å³ per atom, and is listed with 3 atoms in its primitive cell. On its own mesh of k-points, that structure's gap is 1.3 eV in r²SCAN.", "The cell's net moment of 0.03 μB per atom doesn't count as a value, since it may depend on this one arrangement, and on how its spins were started."]}, "run_times": {"this_property": ["r²SCAN single point, 13 runs: from 4 s (6 atoms, 7×7×7 k-mesh, light settings) to 19 s (12 atoms, 144 k-points, spin-polarised, light settings) on 4 vCPUs, summing to 2.2 min.", "r²SCAN single point (12 atoms, 180 k-points, spin-polarised, light settings): 15 s on 16 vCPUs (AMD EPYC).", "r²SCAN relaxation, 2 runs (6 atoms, 7×7×7 k-mesh): 6 s (5 steps) and 6 s (4 steps) on 4 vCPUs (Intel Xeon 6975P-C).", "r²SCAN relaxation, 2 runs: 7 s (6 atoms, 768 k-points, 4 steps) and 13 s (12 atoms, 180 k-points, spin-polarised, 5 steps) on 16 vCPUs (AMD EPYC).", "r²SCAN single point with band energies (12 atoms, 384 k-points, bands at 123 k-points, spin-polarised): 67 s on 4 vCPUs (Intel Xeon 6975P-C).", "r²SCAN single point with density of states (12 atoms, 108 k-points, 864-point k-mesh for the density of states, spin-polarised): 40 s on 4 vCPUs (Intel Xeon Platinum 8488C).", "r²SCAN+SOC single point with density of states (12 atoms, 108 k-points, 864-point k-mesh for the density of states): 2.0 min on 16 vCPUs (AMD EPYC).", "The learned potential PET-OMat, first guess at the structure, which DFT may not use (6 atoms): 9 s on 4 vCPUs (AMD EPYC).", "r²SCAN single point, 11 runs: from 6 s (6 atoms, 7×7×7 k-mesh, light settings) to 28 s (12 atoms, 180 k-points, spin-polarised, light settings) on 4 vCPUs (AMD EPYC), summing to 2.6 min.", "r²SCAN single point, 3 runs (spin-polarised): from 15 s (12 atoms, 180 k-points, light settings) to 8.5 min (48 atoms, 5×5×5 k-mesh) on 16 vCPUs (AMD EPYC), summing to 9.0 min.", "r²SCAN relaxation, 4 runs (6 atoms): from 7 s (192 k-points, 2 steps) to 28 s (5×5×5 k-mesh, spin-polarised, 10 steps) on 4 vCPUs (AMD EPYC), summing to 64 s.", "r²SCAN single point (6 atoms, 4×4×4 k-mesh, spin-polarised): 14 s on 4 vCPUs (AMD EPYC).", "r²SCAN single point with band energies (6 atoms, 8×8×8 k-mesh, bands at 216 k-points): 20 s on 4 vCPUs (AMD EPYC).", "The learned potential PET-OMat, relaxations of the shaken end members, with the choice of their supercell (48 atoms): 24 s on 4 vCPUs (AMD EPYC).", "icet and the learned potential PET-OMat, search for a special quasirandom structure, and its relaxation to start DFT from (48 atoms): 29 s on 4 vCPUs (AMD EPYC).", "r²SCAN relaxation, with its SCF unconverged, 2 runs (48 atoms, 4×4×4 k-mesh, spin-polarised): 74 to 83 min each on 16 vCPUs (AMD EPYC).", "r²SCAN relaxation, unconverged (48 atoms, 4×4×4 k-mesh, spin-polarised, 6 steps): 5.9 h on 32 vCPUs (Intel Xeon).", "r²SCAN relaxation (48 atoms, 4×4×4 k-mesh, spin-polarised, 4 steps): 3.0 h on 32 vCPUs (Intel Xeon).", "Together these used 329 vCPU-hours.", "Of these, the runs added for a random alloy's supercell (methods run: r²SCAN, a learned potential) used 328 vCPU-hours.", "A calculation may also rest on runs that weren't added for it.", "Its runs, timed or not, include those on its pure end members."]}}